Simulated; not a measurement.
{"property": "hyperfine couplings of a paramagnetic defect, as ESR and ENDOR would see them", "host": "germanium", "formula": "Ge", "defect": "an interstitial Fe", "symbol": "Fe_i", "charge": 1, "spin_S": "3/2", "method": "Every coupling is calculated by DFT, and not measured, in the plane-wave PAW program VASP 6.6.1 (a patched build), with the tensors as in Szász, Hornos, Marsman and Gali (Phys. Rev. B 88, 075202). Each is under its method's name: the screened hybrid HSE06; DD-PBE0, an unscreened hybrid with a share of 1/ε∞ = 0.065 of exact exchange (with ε∞ from HSE06 in our DFT code); the meta-GGA r²SCAN; or the GGA PBEsol. With less exact exchange a trapped carrier tends to spread further. The cell has 216 sites, on the measured lattice (at 298 K, doi:10.1107/S0021889875010965), with one mean-value k-point, a cutoff of 400 eV and the PAW files Fe_pv and Ge_GW. The starting structure and the spin came from an earlier search over sites, shapes and spins, in r²SCAN and HSE06 in our DFT code. HSE06 relaxed it at that spin, aiming at forces under 0.05 eV/Å. Each method was then made self-consistent at that one structure and spin, from HSE06's orbitals. To show the one k-point's error, which is probably smaller in the hybrids, PBEsol was also run on a 2×2×2 Monkhorst–Pack mesh. The contact term includes VASP's perturbative term for the core's polarisation at Fe, which VASP finds with a GGA's potential in every method. It leaves out the frozen core's polarisation at Ge. No quadrupole coupling is given for Ge, as the field gradient there depends too much on the PAW file or on spin–orbit coupling. No zero-field splitting is given, since this method can't give one for spins on heavier atoms or on separate anions. The calculation is scalar-relativistic, with no spin–orbit coupling, and so has no g shift and no orbital term. It has no vibrations either. Nuclear spins, moments and abundances are from EasySpin's table, after Stone (IAEA INDC(NDS)-0658 and 0650).", "lab_check": "For transition-metal guests' own nuclei, the method missed its check against 28 measured couplings: HSE06's median error in a coupling's size was 39%, with 8 within 30%. DD-PBE0's was 39%, r²SCAN's 51% and PBEsol's 48%. Even the 16 d³ and d⁵ ions of V to Fe, which have little orbital moment, were all too small in size in HSE06, by 30 to 57%. The 5 d⁷ and d⁸ ions of Co, Ni and Cu, whose orbital term is left out, were all too large, by 15 to 216%. For nuclei other than transition-metal guests' own, the method passed its check against 73 measured couplings of 45 centres: HSE06's median error in a coupling's size was 7%, with 65 within 30%. DD-PBE0's was 7%, r²SCAN's 10% and PBEsol's 19%. HSE06's median error in 16 measured quadrupole couplings' sizes was 8%, and 58 of 71 centres had the point group of their source's model. Signs weren't checked, and many of the measured values were read from abstracts or from others' tables. Another 8 measured centres have no finished calculation.", "known_error": "In tests in HSE06 on a few centres, the largest coupling of the atom with the most spin changed by up to 7% in a cell twice as large (5 centres, in SiC, AlN, Si₃N₄ and HfO₂), by up to 3% with a higher cutoff and finer grids (9 centres), and by under 1% when relaxed further (10). In the first two of those tests, weaker couplings changed by up to 11% and 6%. All of those were at the Γ point. For five more centres in smaller cells of InGaZnO₄, In₂O₃ and ZnO, three of them at a mean-value point, the higher cutoff and finer grids changed none by over 4%. In narrower gaps the spin reaches further, and the errors are larger: for Se⁺ in Si, in PBEsol, 512 sites on a mesh changed the nearest Si's coupling by about 20%, and a weaker one by over a factor of two. Each PAW file was tested on a few small radicals or free ions, against all-electron X2C in PySCF in the same functional, with the coupling's operator by our own code. Each isotope below has VASP's error in a for the worst test with s-like spin, and for the worst with pure p or d spin, whose a comes from polarisation alone, where there was such a test. Those errors are percentages of the all-electron HSE06 value, and a positive one lies on the side away from zero. With p or d spin, much of r²SCAN's and PBEsol's difference from HSE06 in a is this error in the core's treatment, so b and the atoms' spins compare the functionals more fairly. The field gradients weren't tested in that way. Quadrupole couplings of B, Zn, Ga, Ge and In may be somewhat off. Searching 47 defects again, with three times the random moves, found a state that was over 0.1 eV lower at 5 of their 154 stable charges (3%), all in oxides.", "definitions": "Couplings are for H = S·A·I, with the state's whole spin S, and include the sign of the isotope's magnetic moment. The isotropic part a is the contact term. The axial part b is half of the dipolar principal value of largest size, so an axial tensor has a + 2b along its axis and a − b across it. At g = 2, 28.0 MHz splits a line by 1 mT. Vzz is the electric field gradient's principal value of largest size, and η is |Vxx − Vyy|/|Vzz|. In the methods other than HSE06, b and Vzz are from the principal values whose axes lie nearest to HSE06's. An atom's spin is the net spin, in electrons, of all the space that is nearer to it than to any other atom, so a vacancy's is shared among its neighbours. The parts by angular momentum are those within its PAW sphere, which misses much of a diffuse orbital and can take in some of a neighbour's. Places are in Å from the defect's middle. They and the axes are in the Cartesian frame of the primitive cell below. A small v is a vacancy.", "notes": ["In PBEsol on the mesh a level is partly filled, or a filled one lies above an empty one, so there the state isn't a gapped ground state at this spin.", "Spin lies in the d shell of Fe. Except in high-spin d⁵ and octahedral d³, the missing orbital term can change its couplings by up to a factor of three, or even their sign."], "structure_in_HSE06": {"in_words": "One Fe lies between the sites, with 10 Ge at 2.52 to 2.92 Å.", "atoms_as_element_x_y_z_spin": ["Fe 0.00 0.00 0.00 2.87", "Ge -1.49 -1.39 -1.48 0.02", "Ge 1.40 1.50 -1.47 0.02", "Ge -1.48 1.49 1.42 0.02", "Ge 1.48 -1.46 1.50 0.00", "Ge -0.01 -2.79 0.01 0.01", "Ge 2.82 0.02 0.01 0.01", "Ge -0.01 0.02 2.83 0.01", "Ge -0.03 0.04 -2.89 -0.02", "Ge -2.90 0.04 -0.01 -0.02", "Ge -0.03 2.92 -0.01 -0.02"]}, "spin_on_all_atoms_by_element": {"HSE06": {"Fe": 2.87, "Ge": 0.13}, "DD-PBE0": {"Fe": 2.67, "Ge": 0.33}, "r²SCAN": {"Fe": 2.77, "Ge": 0.23}, "PBEsol": {"Fe": 2.46, "Ge": 0.54}, "PBEsol on the mesh": {"Fe": 2.45, "Ge": 0.55}}, "isotopes": {"⁵⁷Fe": {"I": "1/2", "γ/2π_MHz/T": 1.379, "natural_abundance_percent": 2.119, "tests_on_radicals": {"with pure d spin": {"all_electron_a_in_HSE06_MHz": -40.0, "VASP's_error_percent": {"HSE06": -3, "r²SCAN": 23, "PBEsol": 2}}}}, "⁷³Ge": {"I": "9/2", "γ/2π_MHz/T": -1.49, "Q_barn": -0.19, "natural_abundance_percent": 7.73, "tests_on_radicals": {"with s-like spin": {"all_electron_a_in_HSE06_MHz": -209, "VASP's_error_percent": {"HSE06": 1, "r²SCAN": -2, "PBEsol": 1}}, "with pure p spin": {"all_electron_a_in_HSE06_MHz": -60.2, "VASP's_error_percent": {"HSE06": -3, "r²SCAN": -14, "PBEsol": 0}}, "VASP's_error_in_b_in_HSE06_percent": 1}}}, "about_the_shells": "No symmetry was imposed on the runs. The approximate point group has those of the crystal's operations that keep the nearby atoms within 0.07 Å (0.2 Å in a flexible network, if its bonds match), and the main spins and their couplings within 15%, in HSE06 or on a mesh if one was run. Spins and tensors are averaged over it, since the supercell and its k-point often have less symmetry than the defect. Where they split like nuclei by more than that, the group found is too low. A shell is the nuclei of one element that lie about as far from the defect's middle and whose principal values match within about 5% of the largest, by symmetry or by chance. Its values are their mean, and its place, neighbours and axis are those of one of them. Only the defect's own atoms, those with the most spin and the most strongly coupled are given, and none that lies nearly as close to the defect's image in the next cell. The values are for one frozen structure, whose spin can be gathered on fewer atoms than ESR finds. A real centre that hops or tunnels between like distortions shows their average, and one on another of the host's sites may differ.", "approximate_point_group": "C3v", "shells": [{"nucleus": "⁵⁷Fe", "count": 1, "role": "the defect's own and the one with the most spin in HSE06", "place_Å": "0.00 0.00 0.00", "neighbours": "10 Ge at 2.52 to 2.92 Å", "spin_on_each_atom": {"HSE06": 2.87, "DD-PBE0": 2.672, "r²SCAN": 2.77, "PBEsol": 2.457, "PBEsol on the mesh": 2.453}, "spin_in_its_sphere_in_HSE06": {"s": 0.019, "p": 0.016, "d": 2.769}, "isotropic_a_MHz": {"HSE06": -14.0, "DD-PBE0": -11.9, "r²SCAN": -8.93, "PBEsol": -11.3, "PBEsol on the mesh": -11.4}, "core's_part_of_a_in_HSE06_MHz": -30.7, "axial_b_MHz": {"HSE06": 1.83, "DD-PBE0": 1.92, "r²SCAN": 1.57, "PBEsol": 1.5, "PBEsol on the mesh": 1.24}, "principal_values_in_HSE06_MHz": [-15.8, -15.8, -10.3], "axis_of_b_in_HSE06": "0.58 -0.58 0.58"}, {"nucleus": "⁷³Ge", "count": 3, "place_Å": "-0.01 -2.79 0.01", "from_the_nearest_atom_with_the_most_spin_Å": 2.79, "neighbours": "4 Ge at 2.45 to 2.53 Å and 1 Fe at 2.79 Å", "spin_on_each_atom": {"HSE06": 0.005, "DD-PBE0": 0.013, "r²SCAN": 0.009, "PBEsol": 0.013, "PBEsol on the mesh": 0.01}, "spin_in_its_sphere_in_HSE06": {"s": 0.003, "p": 0.003}, "isotropic_a_MHz": {"HSE06": -3.75, "DD-PBE0": -3.93, "r²SCAN": -4.01, "PBEsol": -3.83, "PBEsol on the mesh": -3.79}, "axial_b_MHz": {"HSE06": -0.42, "DD-PBE0": -0.52, "r²SCAN": -0.51, "PBEsol": -0.52, "PBEsol on the mesh": -0.44}, "principal_values_in_HSE06_MHz": [-4.59, -3.49, -3.18], "axis_of_b_in_HSE06": "0.70 0.08 0.70"}, {"nucleus": "⁷³Ge", "count": 3, "place_Å": "-0.03 2.92 -0.01", "from_the_nearest_atom_with_the_most_spin_Å": 2.92, "neighbours": "4 Ge at 2.44 to 2.49 Å and 1 Fe at 2.92 Å", "spin_on_each_atom": {"HSE06": -0.019, "DD-PBE0": -0.014, "r²SCAN": -0.021, "PBEsol": -0.011, "PBEsol on the mesh": -0.009}, "spin_in_its_sphere_in_HSE06": {"s": 0.002, "p": -0.014, "d": 0.002}, "isotropic_a_MHz": {"HSE06": -3.18, "DD-PBE0": -3.77, "r²SCAN": -3.18, "PBEsol": -4.0, "PBEsol on the mesh": -4.02}, "axial_b_MHz": {"HSE06": 0.18, "DD-PBE0": 0.21, "r²SCAN": 0.24, "PBEsol": 0.24, "PBEsol on the mesh": 0.19}, "principal_values_in_HSE06_MHz": [-3.47, -3.25, -2.81], "axis_of_b_in_HSE06": "0.71 0.00 -0.71"}, {"nucleus": "⁷³Ge", "count": 1, "place_Å": "2.88 -2.87 2.90", "from_the_nearest_atom_with_the_most_spin_Å": 4.99, "neighbours": "4 Ge at 2.43 to 2.44 Å", "spin_on_each_atom": {"HSE06": 0.013, "DD-PBE0": 0.023, "r²SCAN": 0.022, "PBEsol": 0.026, "PBEsol on the mesh": 0.023}, "spin_in_its_sphere_in_HSE06": {"s": 0.002, "p": 0.009}, "isotropic_a_MHz": {"HSE06": -2.29, "DD-PBE0": -1.81, "r²SCAN": -2.33, "PBEsol": -0.89, "PBEsol on the mesh": -0.25}, "axial_b_MHz": {"HSE06": -0.33, "DD-PBE0": -0.57, "r²SCAN": -0.55, "PBEsol": -0.68, "PBEsol on the mesh": -0.59}, "principal_values_in_HSE06_MHz": [-2.94, -1.96, -1.96], "axis_of_b_in_HSE06": "0.58 -0.58 0.58"}, {"nucleus": "⁷³Ge", "count": 1, "place_Å": "1.48 -1.46 1.50", "from_the_nearest_atom_with_the_most_spin_Å": 2.57, "neighbours": "4 Ge at 2.43 to 2.49 Å and 1 Fe at 2.57 Å", "spin_on_each_atom": {"HSE06": -0.004, "DD-PBE0": 0.007, "r²SCAN": 0.0, "PBEsol": 0.02, "PBEsol on the mesh": 0.023}, "spin_in_its_sphere_in_HSE06": {"s": -0.001, "p": -0.005, "d": 0.003}, "isotropic_a_MHz": {"HSE06": 0.97, "DD-PBE0": 0.68, "r²SCAN": 0.58, "PBEsol": 0.39, "PBEsol on the mesh": 0.35}, "axial_b_MHz": {"HSE06": 0.43, "DD-PBE0": 0.45, "r²SCAN": 0.51, "PBEsol": 0.4, "PBEsol on the mesh": 0.47}, "principal_values_in_HSE06_MHz": [1.82, 0.54, 0.54], "axis_of_b_in_HSE06": "0.58 -0.58 0.58"}, {"nucleus": "⁷³Ge", "count": 3, "place_Å": "-4.28 1.47 -1.44", "from_the_nearest_atom_with_the_most_spin_Å": 4.75, "neighbours": "4 Ge at 2.44 to 2.45 Å", "spin_on_each_atom": {"HSE06": 0.006, "DD-PBE0": 0.008, "r²SCAN": 0.007, "PBEsol": 0.009, "PBEsol on the mesh": 0.009}, "spin_in_its_sphere_in_HSE06": {"s": 0.001, "p": 0.004}, "isotropic_a_MHz": {"HSE06": -1.46, "DD-PBE0": -1.68, "r²SCAN": -1.68, "PBEsol": -1.84, "PBEsol on the mesh": -1.86}, "axial_b_MHz": {"HSE06": -0.14, "DD-PBE0": -0.17, "r²SCAN": -0.17, "PBEsol": -0.2, "PBEsol on the mesh": -0.19}, "principal_values_in_HSE06_MHz": [-1.73, -1.33, -1.32], "axis_of_b_in_HSE06": "0.59 -0.57 0.57"}, {"nucleus": "⁷³Ge", "count": 3, "place_Å": "1.40 1.50 -1.47", "from_the_nearest_atom_with_the_most_spin_Å": 2.52, "neighbours": "4 Ge at 2.45 to 2.52 Å and 1 Fe at 2.52 Å", "spin_on_each_atom": {"HSE06": 0.02, "DD-PBE0": 0.029, "r²SCAN": 0.026, "PBEsol": 0.034, "PBEsol on the mesh": 0.033}, "spin_in_its_sphere_in_HSE06": {"s": 0.001, "p": 0.012, "d": -0.003}, "isotropic_a_MHz": {"HSE06": -1.06, "DD-PBE0": -0.23, "r²SCAN": -1.58, "PBEsol": 0.52, "PBEsol on the mesh": 0.58}, "axial_b_MHz": {"HSE06": 0.46, "DD-PBE0": 0.59, "r²SCAN": 0.68, "PBEsol": 0.67, "PBEsol on the mesh": 0.65}, "principal_values_in_HSE06_MHz": [-1.58, -1.46, -0.13], "axis_of_b_in_HSE06": "0.45 0.63 -0.63"}, {"nucleus": "⁷³Ge", "count": 3, "place_Å": "1.40 4.29 1.42", "from_the_nearest_atom_with_the_most_spin_Å": 4.73, "neighbours": "4 Ge at 2.44 to 2.45 Å", "spin_on_each_atom": {"HSE06": 0.004, "DD-PBE0": 0.005, "r²SCAN": 0.005, "PBEsol": 0.006, "PBEsol on the mesh": 0.006}, "spin_in_its_sphere_in_HSE06": {"s": 0.001, "p": 0.002}, "isotropic_a_MHz": {"HSE06": -1.18, "DD-PBE0": -1.32, "r²SCAN": -1.25, "PBEsol": -1.39, "PBEsol on the mesh": -1.33}, "axial_b_MHz": {"HSE06": -0.09, "DD-PBE0": -0.12, "r²SCAN": -0.12, "PBEsol": -0.13, "PBEsol on the mesh": -0.13}, "principal_values_in_HSE06_MHz": [-1.35, -1.1, -1.08], "axis_of_b_in_HSE06": "0.59 0.56 0.59"}], "agreement_between_methods": {"about": "Each is against HSE06. The overlap is 1 − Σ|s − s′|/Σ(|s| + |s′|) over all atoms, and is 1 where their spins are the same. The counts and the mean are over the shells above that have a principal value of 5 MHz or more in HSE06, and the mean is of the changes' sizes, in the principal value whose axis lies nearest to that of HSE06's largest.", "DD-PBE0": {"overlap_of_the_atoms'_spins": 0.94, "shells_with_the_same_sign_of_a": "1 of 1", "mean_change_in_the_largest_principal_value_percent": 13}, "r²SCAN": {"overlap_of_the_atoms'_spins": 0.96, "shells_with_the_same_sign_of_a": "1 of 1", "mean_change_in_the_largest_principal_value_percent": 34}, "PBEsol": {"overlap_of_the_atoms'_spins": 0.87, "shells_with_the_same_sign_of_a": "1 of 1", "mean_change_in_the_largest_principal_value_percent": 19}}, "host_crystal": {"space_group": "Fd-3m", "primitive_cell_Å": ["0.0000 2.8289 -2.8289", "-2.8285 -2.8288 0.0000", "0.0000 2.8289 2.8289"], "supercell_matrix": [[3, 6, 3], [3, 0, 3], [3, 0, -3]], "nearest_image_Å": 17}, "run_times": ["a rough start in PBEsol or PBEsol+U, an HSE06 relaxation, and the couplings in HSE06 and then in the three other methods, and in PBEsol on a mesh, in VASP (217 atoms): 40,363 s on 32 vCPUs (AMD EPYC)."]}